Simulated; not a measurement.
{"material": "amorphous La₀.₆Mg₀.₄O₀.₇₉N₀.₃₄ on GaN", "family": "amorphous insulators on GaN and silicon carbide", "design": {"channel": "GaN", "host": "La", "guest": "Mg", "share": 0.4, "nitrogen": 0.3}, "what": "one periodic stack of amorphous La₀.₆Mg₀.₄O₀.₇₉N₀.₃₄ and GaN(0001), with two interfaces", "formula": "Ga120La33Mg22H18N141O49", "method": "Quenched from the melt with the learned potential PET-MAD, and partly relaxed in r²SCAN with the channel's inner planes held. The barriers use this stack's line-up, HSE06 edges for the channel, and dielectric-dependent PBE0 edges for the vibrating glass. The channel is two mirrored halves, whose backs are capped with hydrogen and face each other across a gap.", "check_against_measurements": {"summary": "Barriers for holes were compared with 18 photoemission values from three groups, mostly of simple oxides on GaN. A change of insulator within one group's values was 0.63 eV off, against 1.03 eV for predicting no change, but among the metal oxides alone it was hardly better than predicting no change. Barriers for electrons failed the same check (1.6 eV off, no better than no change), and oxynitrides, the interface's own dipole and the other properties are unchecked.", "properties": {"barrier for holes": {"bar": "missed, with an error in a change of 0.63 eV, where 0.5 was allowed and predicting no change gives 1.03", "least_change_taken_as_resolved": "0.65 eV"}}, "failed": {"barrier for electrons": "an error in a change of 1.63 eV, against a bar of 0.50 and 1.60 for predicting no change"}}, "known_limit": "Against 12 measured cases on GaN and SiC, ten of this method's conduction edges were within about 0.8 eV, as often high as low. MgO's was about 3 eV too low, and that of an oxide of Al and Ti 1.5 eV too high. So a change in the barrier for electrons between insulators was no better than predicting none.", "caveats": ["By our own rule, a cell is partly crystallised if its cations' strongest Bragg peak is over half a perfect crystal's. Glassy ones have 0.15 to 0.4 of it, and some lie between.", "The hybrid's gaps of these glasses can miss those of real films by about 2 eV either way. Silica's is 9.9 eV against a measured 8.9 (Afanas'ev and Stesmans, 2000), and MgO's barriers on GaN are 2.3 eV for holes and 0.1 for electrons, against a measured 1.2 and 2.8 (Supardan and colleagues, 2019)."], "against_photoemission": "This very pair wasn't compared. In the check's La₂O₃ on GaN, the barrier for holes is 0.97 eV below one group's measured value. Nitrogen moves the valence edge, and this design may miss by another amount.", "quench_ps": 13.8, "partly_crystallised": false, "strongest_bragg_peak_of_the_cations": 0.226, "barriers_ev": {"electrons": 0.504, "holes": -0.668}, "r2scan_gap_at_one_k_point_ev": 1.43, "largest_force_left_ev_angstrom": 0.501, "structure_from_learned_potential": {"lattice_angstrom": [[9.567, 5.524, 0.0], [-9.567, 5.524, 0.0], [0.0, 0.0, 50.834]], "sites_fractional": [["Ga", 0.0068, 0.5034, 0.5454], ["Ga", 0.1728, 0.8467, 0.5517], ["Ga", 0.997, 0.9974, 0.5452], ["Ga", 0.1893, 0.3374, 0.5515], ["Ga", 0.3276, 0.6645, 0.5516], ["Ga", 0.3357, 0.184, 0.5522], ["Ga", 0.4839, 0.4821, 0.5515], ["Ga", 0.6637, 0.8278, 0.5539], ["Ga", 0.4993, 0.003, 0.5548], ["Ga", 0.672, 0.3355, 0.5547], ["Ga", 0.8347, 0.6626, 0.5551], ["Ga", 0.8493, 0.1698, 0.5563], ["N", 0.1674, 0.6766, 0.5387], ["N", 0.3405, 0.014, 0.5399], ["N", 0.162, 0.1618, 0.5373], ["N", 0.3369, 0.5068, 0.537], ["N", 0.4989, 0.8349, 0.5411], ["N", 0.5109, 0.3337, 0.5382], ["N", 0.6627, 0.6572, 0.5422], ["N", 0.8292, 0.997, 0.5398], ["N", 0.6761, 0.1679, 0.5427], ["N", 0.8366, 0.4995, 0.54], ["N", 0.9961, 0.8295, 0.5392], ["N", 0.0138, 0.3373, 0.5407], ["Ga", 0.1686, 0.6694, 0.4999], ["Ga", 0.3357, 0.0029, 0.5013], ["Ga", 0.1676, 0.167, 0.4992], ["Ga", 0.3342, 0.5014, 0.4996], ["Ga", 0.5001, 0.8342, 0.5018], ["Ga", 0.5019, 0.3334, 0.5004], ["Ga", 0.6659, 0.6651, 0.5021], ["Ga", 0.8306, 0.9997, 0.5006], ["Ga", 0.6675, 0.1668, 0.5027], ["Ga", 0.8312, 0.4995, 0.5007], ["Ga", 0.9993, 0.8309, 0.5003], ["Ga", 0.0012, 0.3314, 0.5008], ["N", 0.0, 0.5, 0.4883], ["N", 0.1667, 0.8333, 0.4883], ["N", 0.0, 0.0, 0.4883], ["N", 0.1667, 0.3333, 0.4883], ["N", 0.3333, 0.6667, 0.4883], ["N", 0.3333, 0.1667, 0.4883], ["N", 0.5, 0.5, 0.4883], ["N", 0.6667, 0.8333, 0.4883], ["N", 0.5, 0.0, 0.4883], ["N", 0.6667, 0.3333, 0.4883], ["N", 0.8333, 0.6667, 0.4883], ["N", 0.8333, 0.1667, 0.4883], ["Ga", 0.0, 0.5, 0.4498], ["Ga", 0.1667, 0.8333, 0.4498], ["Ga", 0.0, 0.0, 0.4498], ["Ga", 0.1667, 0.3333, 0.4498], ["Ga", 0.3333, 0.6667, 0.4498], ["Ga", 0.3333, 0.1667, 0.4498], ["Ga", 0.5, 0.5, 0.4498], ["Ga", 0.6667, 0.8333, 0.4498], ["Ga", 0.5, 0.0, 0.4498], ["Ga", 0.6667, 0.3333, 0.4498], ["Ga", 0.8333, 0.6667, 0.4498], ["Ga", 0.8333, 0.1667, 0.4498], ["N", 0.1667, 0.6667, 0.4372], ["N", 0.3333, 1.0, 0.4372], ["N", 0.1667, 0.1667, 0.4372], ["N", 0.3333, 0.5, 0.4372], ["N", 0.5, 0.8333, 0.4372], ["N", 0.5, 0.3333, 0.4372], ["N", 0.6667, 0.6667, 0.4372], ["N", 0.8333, 1.0, 0.4372], ["N", 0.6667, 0.1667, 0.4372], ["N", 0.8333, 0.5, 0.4372], ["N", 0.0, 0.8333, 0.4372], ["N", 1.0, 0.3333, 0.4372], ["Ga", 0.1667, 0.6667, 0.3987], ["Ga", 0.3333, 1.0, 0.3987], ["Ga", 0.1667, 0.1667, 0.3987], ["Ga", 0.3333, 0.5, 0.3987], ["Ga", 0.5, 0.8333, 0.3987], ["Ga", 0.5, 0.3333, 0.3987], ["Ga", 0.6667, 0.6667, 0.3987], ["Ga", 0.8333, 1.0, 0.3987], ["Ga", 0.6667, 0.1667, 0.3987], ["Ga", 0.8333, 0.5, 0.3987], ["Ga", 0.0, 0.8333, 0.3987], ["Ga", 1.0, 0.3333, 0.3987], ["N", 0.0, 0.5, 0.3861], ["N", 0.1667, 0.8333, 0.3861], ["N", 0.0, 0.0, 0.3861], ["N", 0.1667, 0.3333, 0.3861], ["N", 0.3333, 0.6667, 0.3861], ["N", 0.3333, 0.1667, 0.3861], ["N", 0.5, 0.5, 0.3861], ["N", 0.6667, 0.8333, 0.3861], ["N", 0.5, 0.0, 0.3861], ["N", 0.6667, 0.3333, 0.3861], ["N", 0.8333, 0.6667, 0.3861], ["N", 0.8333, 0.1667, 0.3861], ["Ga", 0.0, 0.5, 0.3476], ["Ga", 0.1667, 0.8333, 0.3476], ["Ga", 0.0, 0.0, 0.3476], ["Ga", 0.1667, 0.3333, 0.3476], ["Ga", 0.3333, 0.6667, 0.3476], ["Ga", 0.3333, 0.1667, 0.3476], ["Ga", 0.5, 0.5, 0.3476], ["Ga", 0.6667, 0.8333, 0.3476], ["Ga", 0.5, 0.0, 0.3476], ["Ga", 0.6667, 0.3333, 0.3476], ["Ga", 0.8333, 0.6667, 0.3476], ["Ga", 0.8333, 0.1667, 0.3476], ["N", 0.1667, 0.6667, 0.335], ["N", 0.3333, 1.0, 0.335], ["N", 0.1667, 0.1667, 0.335], ["N", 0.3333, 0.5, 0.335], ["N", 0.5, 0.8333, 0.335], ["N", 0.5, 0.3333, 0.335], ["N", 0.6667, 0.6667, 0.335], ["N", 0.8333, 1.0, 0.335], ["N", 0.6667, 0.1667, 0.335], ["N", 0.8333, 0.5, 0.335], ["N", 0.0, 0.8333, 0.335], ["N", 1.0, 0.3333, 0.335], ["H", 0.3333, 1.0, 0.3149], ["H", 0.1667, 0.1667, 0.3149], ["H", 0.3333, 0.5, 0.3149], ["H", 0.5, 0.8333, 0.3149], ["H", 0.6667, 0.6667, 0.3149], ["H", 0.6667, 0.1667, 0.3149], ["H", 0.8333, 0.5, 0.3149], ["H", 0.0, 0.8333, 0.3149], ["H", 1.0, 0.3333, 0.3149], ["Ga", 0.9941, 0.5009, 0.9965], ["Ga", 0.1652, 0.849, 0.0001], ["Ga", 0.0193, 0.0007, 0.0006], ["Ga", 0.1707, 0.3353, 0.999], ["Ga", 0.3301, 0.6724, 0.9979], ["Ga", 0.3102, 0.1426, 0.0018], ["Ga", 0.4931, 0.5057, 0.001], ["Ga", 0.6676, 0.8361, 0.0073], ["Ga", 0.4971, 0.0053, 0.998], ["Ga", 0.6603, 0.3372, 1.0], ["Ga", 0.8282, 0.6697, 0.9972], ["Ga", 0.8359, 0.1651, 0.9998], ["N", 0.1618, 0.6728, 0.0103], ["N", 0.337, 0.9973, 0.0154], ["N", 0.1639, 0.1725, 0.015], ["N", 0.3282, 0.5067, 0.0125], ["N", 0.5007, 0.8379, 0.012], ["N", 0.4853, 0.3274, 0.0106], ["N", 0.6645, 0.6665, 0.013], ["N", 0.842, 0.9997, 0.0115], ["N", 0.6694, 0.1713, 0.0116], ["N", 0.828, 0.5035, 0.0112], ["N", 0.9893, 0.8247, 0.0137], ["N", 0.0011, 0.3359, 0.011], ["Ga", 0.1654, 0.6674, 0.0497], ["Ga", 0.3339, 0.9993, 0.0524], ["Ga", 0.1666, 0.1682, 0.0523], ["Ga", 0.3317, 0.5007, 0.0509], ["Ga", 0.4972, 0.8337, 0.0513], ["Ga", 0.4976, 0.3317, 0.0506], ["Ga", 0.6676, 0.665, 0.0519], ["Ga", 0.837, 0.0023, 0.0516], ["Ga", 0.6666, 0.167, 0.0504], ["Ga", 0.8338, 0.5011, 0.0501], ["Ga", 0.9984, 0.8314, 0.0515], ["Ga", 0.001, 0.3347, 0.0501], ["N", 0.0, 0.5, 0.0637], ["N", 0.1667, 0.8333, 0.0637], ["N", 0.0, 0.0, 0.0637], ["N", 0.1667, 0.3333, 0.0637], ["N", 0.3333, 0.6667, 0.0637], ["N", 0.3333, 0.1667, 0.0637], ["N", 0.5, 0.5, 0.0637], ["N", 0.6667, 0.8333, 0.0637], ["N", 0.5, 0.0, 0.0637], ["N", 0.6667, 0.3333, 0.0637], ["N", 0.8333, 0.6667, 0.0637], ["N", 0.8333, 0.1667, 0.0637], ["Ga", 0.0, 0.5, 0.1022], ["Ga", 0.1667, 0.8333, 0.1022], ["Ga", 0.0, 0.0, 0.1022], ["Ga", 0.1667, 0.3333, 0.1022], ["Ga", 0.3333, 0.6667, 0.1022], ["Ga", 0.3333, 0.1667, 0.1022], ["Ga", 0.5, 0.5, 0.1022], ["Ga", 0.6667, 0.8333, 0.1022], ["Ga", 0.5, 0.0, 0.1022], ["Ga", 0.6667, 0.3333, 0.1022], ["Ga", 0.8333, 0.6667, 0.1022], ["Ga", 0.8333, 0.1667, 0.1022], ["N", 0.1667, 0.6667, 0.1148], ["N", 0.3333, 1.0, 0.1148], ["N", 0.1667, 0.1667, 0.1148], ["N", 0.3333, 0.5, 0.1148], ["N", 0.5, 0.8333, 0.1148], ["N", 0.5, 0.3333, 0.1148], ["N", 0.6667, 0.6667, 0.1148], ["N", 0.8333, 1.0, 0.1148], ["N", 0.6667, 0.1667, 0.1148], ["N", 0.8333, 0.5, 0.1148], ["N", 0.0, 0.8333, 0.1148], ["N", 1.0, 0.3333, 0.1148], ["Ga", 0.1667, 0.6667, 0.1533], ["Ga", 0.3333, 1.0, 0.1533], ["Ga", 0.1667, 0.1667, 0.1533], ["Ga", 0.3333, 0.5, 0.1533], ["Ga", 0.5, 0.8333, 0.1533], ["Ga", 0.5, 0.3333, 0.1533], ["Ga", 0.6667, 0.6667, 0.1533], ["Ga", 0.8333, 1.0, 0.1533], ["Ga", 0.6667, 0.1667, 0.1533], ["Ga", 0.8333, 0.5, 0.1533], ["Ga", 0.0, 0.8333, 0.1533], ["Ga", 1.0, 0.3333, 0.1533], ["N", 0.0, 0.5, 0.1659], ["N", 0.1667, 0.8333, 0.1659], ["N", 0.0, 0.0, 0.1659], ["N", 0.1667, 0.3333, 0.1659], ["N", 0.3333, 0.6667, 0.1659], ["N", 0.3333, 0.1667, 0.1659], ["N", 0.5, 0.5, 0.1659], ["N", 0.6667, 0.8333, 0.1659], ["N", 0.5, 0.0, 0.1659], ["N", 0.6667, 0.3333, 0.1659], ["N", 0.8333, 0.6667, 0.1659], ["N", 0.8333, 0.1667, 0.1659], ["Ga", 0.0, 0.5, 0.2044], ["Ga", 0.1667, 0.8333, 0.2044], ["Ga", 0.0, 0.0, 0.2044], ["Ga", 0.1667, 0.3333, 0.2044], ["Ga", 0.3333, 0.6667, 0.2044], ["Ga", 0.3333, 0.1667, 0.2044], ["Ga", 0.5, 0.5, 0.2044], ["Ga", 0.6667, 0.8333, 0.2044], ["Ga", 0.5, 0.0, 0.2044], ["Ga", 0.6667, 0.3333, 0.2044], ["Ga", 0.8333, 0.6667, 0.2044], ["Ga", 0.8333, 0.1667, 0.2044], ["N", 0.1667, 0.6667, 0.217], ["N", 0.3333, 1.0, 0.217], ["N", 0.1667, 0.1667, 0.217], ["N", 0.3333, 0.5, 0.217], ["N", 0.5, 0.8333, 0.217], ["N", 0.5, 0.3333, 0.217], ["N", 0.6667, 0.6667, 0.217], ["N", 0.8333, 1.0, 0.217], ["N", 0.6667, 0.1667, 0.217], ["N", 0.8333, 0.5, 0.217], ["N", 0.0, 0.8333, 0.217], ["N", 1.0, 0.3333, 0.217], ["H", 0.3333, 1.0, 0.237], ["H", 0.1667, 0.1667, 0.237], ["H", 0.3333, 0.5, 0.237], ["H", 0.5, 0.8333, 0.237], ["H", 0.6667, 0.6667, 0.237], ["H", 0.6667, 0.1667, 0.237], ["H", 0.8333, 0.5, 0.237], ["H", 0.0, 0.8333, 0.237], ["H", 1.0, 0.3333, 0.237], ["O", 0.0178, 0.0759, 0.685], ["N", 0.168, 0.999, 0.9746], ["N", 0.3361, 0.3342, 0.7883], ["N", 0.3301, 0.3264, 0.578], ["Mg", 0.7675, 0.0305, 0.9297], ["O", 0.7148, 0.4662, 0.8436], ["La", 0.1947, 0.6957, 0.7705], ["La", 0.8015, 0.7252, 0.7618], ["O", 0.9477, 0.0842, 0.9119], ["O", 0.8839, 0.752, 0.8952], ["O", 0.486, 0.2374, 0.8757], ["O", 0.6674, 0.8259, 0.59], ["O", 0.2545, 0.1045, 0.9204], ["O", 0.0431, 0.4339, 0.783], ["La", 0.8973, 0.211, 0.6781], ["O", 0.9322, 0.2453, 0.8307], ["La", 0.4556, 0.7612, 0.6128], ["La", 0.0068, 0.0124, 0.7283], ["N", 0.4106, 0.4904, 0.6939], ["O", 0.5902, 0.6095, 0.7402], ["O", 0.4981, 0.5268, 0.9653], ["O", 0.4135, 0.5484, 0.6285], ["O", 0.3787, 0.7378, 0.6641], ["La", 0.8146, 0.5008, 0.9328], ["Mg", 0.311, 0.977, 0.94], ["O", 0.7837, 0.912, 0.8559], ["O", 0.4109, 0.9343, 0.9102], ["La", 0.1865, 0.3775, 0.8137], ["La", 0.2443, 0.0809, 0.7803], ["Mg", 0.2599, 0.8244, 0.666], ["Mg", 0.7255, 0.7882, 0.8888], ["N", 0.9046, 0.2566, 0.7229], ["O", 0.0831, 0.863, 0.7548], ["La", 0.8918, 0.5372, 0.6292], ["O", 0.4415, 0.0165, 0.6565], ["O", 0.4823, 0.1716, 0.8003], ["La", 0.365, 0.4142, 0.7434], ["N", 0.7688, 0.2398, 0.9163], ["O", 0.676, 0.3543, 0.5912], ["La", 0.2745, 0.2534, 0.6801], ["Mg", 0.0592, 0.4246, 0.7423], ["O", 0.1957, 0.312, 0.9631], ["N", 0.037, 0.663, 0.8318], ["N", 0.0276, 0.0141, 0.6213], ["N", 0.6198, 0.8222, 0.9194], ["O", 0.5836, 0.2994, 0.703], ["O", 0.4011, 0.8634, 0.7513], ["O", 0.8169, 0.6983, 0.9597], ["La", 0.7651, 0.3627, 0.7379], ["O", 0.7522, 0.4684, 0.7796], ["O", 0.588, 0.6193, 0.866], ["O", 0.1422, 0.3457, 0.6572], ["N", 0.8973, 0.1754, 0.5923], ["Mg", 0.5736, 0.2357, 0.6647], ["N", 0.2457, 0.9567, 0.8589], ["La", 0.0229, 0.322, 0.9371], ["Mg", 0.0467, 0.748, 0.721], ["Mg", 0.0158, 0.8402, 0.6049], ["La", 0.2445, 0.1452, 0.8758], ["N", 0.486, 0.0199, 0.9617], ["O", 0.8712, 0.6645, 0.5905], ["Mg", 0.3254, 0.5389, 0.6623], ["La", 0.5621, 0.4089, 0.8056], ["Mg", 0.8251, 0.9731, 0.6109], ["O", 0.6002, 0.9631, 0.8107], ["O", 0.2509, 0.3588, 0.8601], ["La", 0.9517, 0.8552, 0.6646], ["Mg", 0.6296, 0.6567, 0.9407], ["Mg", 0.5083, 0.0046, 0.7811], ["N", 0.7783, 0.3116, 0.6511], ["O", 0.1824, 0.8995, 0.5857], ["N", 0.9807, 0.4888, 0.9594], ["N", 0.8194, 0.9546, 0.7596], ["O", 0.263, 0.5555, 0.7425], ["N", 0.0653, 0.0083, 0.8113], ["O", 0.5772, 0.4799, 0.916], ["O", 0.3163, 0.6197, 0.8084], ["O", 0.2973, 0.8859, 0.8042], ["O", 0.6973, 0.9787, 0.6388], ["La", 0.548, 0.4606, 0.6176], ["O", 0.6466, 0.3456, 0.9629], ["La", 0.8569, 0.1411, 0.8718], ["Mg", 0.2473, 0.7162, 0.8302], ["N", 0.8743, 0.7602, 0.7089], ["La", 0.4379, 0.0364, 0.7179], ["La", 0.008, 0.9149, 0.9333], ["O", 0.2126, 0.868, 0.6995], ["La", 0.7004, 0.1691, 0.6126], ["N", 0.4199, 0.2617, 0.6438], ["La", 0.8479, 0.7127, 0.8456], ["La", 0.1845, 0.7679, 0.8864], ["La", 0.473, 0.7325, 0.7205], ["La", 0.8917, 0.4345, 0.8145], ["O", 0.7155, 0.7074, 0.8075], ["Mg", 0.5959, 0.4451, 0.8764], ["N", 0.7617, 0.6135, 0.6497], ["O", 0.003, 0.5697, 0.7374], ["La", 0.3546, 0.547, 0.8874], ["O", 0.1686, 0.5458, 0.9107], ["Mg", 0.1617, 0.6426, 0.9443], ["Mg", 0.5732, 0.1485, 0.8982], ["N", 0.3715, 0.7357, 0.8632], ["Mg", 0.7408, 0.0631, 0.7372], ["Mg", 0.674, 0.187, 0.9534], ["Mg", 0.5574, 0.9296, 0.6665], ["La", 0.3198, 0.0427, 0.6194], ["La", 0.4718, 0.0535, 0.839], ["O", 0.3333, 0.6936, 0.9621], ["Mg", 0.1411, 0.8831, 0.825], ["La", 0.5424, 0.7469, 0.828], ["O", 0.2827, 0.6254, 0.586], ["N", 0.5998, 0.9659, 0.7049], ["La", 0.1265, 0.2581, 0.6137], ["O", 0.1331, 0.7947, 0.9307], ["O", 0.1056, 0.7917, 0.6403], ["O", 0.8226, 0.137, 0.9635], ["O", 0.4816, 0.9977, 0.5918], ["Mg", 0.4726, 0.8519, 0.9424], ["La", 0.6534, 0.5487, 0.6924], ["Mg", 0.5189, 0.8784, 0.8886], ["La", 0.4107, 0.3129, 0.9474], ["O", 0.2536, 0.1779, 0.7305], ["O", 0.6236, 0.139, 0.753], ["O", 0.6251, 0.0562, 0.8707], ["La", 0.8578, 0.0163, 0.8049]]}, "structure_after_r2scan": {"lattice_angstrom": [[9.567, 5.524, 0.0], [-9.567, 5.524, 0.0], [0.0, 0.0, 50.834]], "sites_fractional": [["Ga", 0.0079, 0.503, 0.5462], ["Ga", 0.1744, 0.8419, 0.5521], ["Ga", 0.0035, 0.0013, 0.5536], ["Ga", 0.1892, 0.3375, 0.5502], ["Ga", 0.3249, 0.6581, 0.5505], ["Ga", 0.3371, 0.1869, 0.5518], ["Ga", 0.4851, 0.4817, 0.5514], ["Ga", 0.6667, 0.8305, 0.554], ["Ga", 0.5007, 0.0019, 0.5546], ["Ga", 0.6715, 0.3328, 0.5542], ["Ga", 0.8358, 0.662, 0.555], ["Ga", 0.8518, 0.1726, 0.556], ["N", 0.168, 0.6742, 0.5379], ["N", 0.3402, 0.0134, 0.5405], ["N", 0.1612, 0.1598, 0.5377], ["N", 0.3391, 0.5051, 0.536], ["N", 0.4977, 0.8318, 0.5411], ["N", 0.5124, 0.334, 0.5377], ["N", 0.6639, 0.6583, 0.5423], ["N", 0.8353, 0.998, 0.5408], ["N", 0.6763, 0.1662, 0.542], ["N", 0.8373, 0.4985, 0.5399], ["N", 0.9996, 0.8328, 0.5408], ["N", 0.0149, 0.3382, 0.5397], ["Ga", 0.1679, 0.669, 0.4998], ["Ga", 0.3355, 0.0031, 0.5018], ["Ga", 0.1653, 0.1646, 0.5], ["Ga", 0.3344, 0.5009, 0.4991], ["Ga", 0.5003, 0.8339, 0.502], ["Ga", 0.5019, 0.3334, 0.5003], ["Ga", 0.6659, 0.6652, 0.5024], ["Ga", 0.8339, 0.9999, 0.5019], ["Ga", 0.6679, 0.1665, 0.5027], ["Ga", 0.8315, 0.4995, 0.501], ["Ga", 0.9996, 0.8337, 0.5017], ["Ga", 0.0012, 0.3318, 0.5008], ["N", 0.0, 0.5, 0.4883], ["N", 0.1667, 0.8333, 0.4883], ["N", 0.0, 0.0, 0.4883], ["N", 0.1667, 0.3333, 0.4883], ["N", 0.3333, 0.6667, 0.4883], ["N", 0.3333, 0.1667, 0.4883], ["N", 0.5, 0.5, 0.4883], ["N", 0.6667, 0.8333, 0.4883], ["N", 0.5, 0.0, 0.4883], ["N", 0.6667, 0.3333, 0.4883], ["N", 0.8333, 0.6667, 0.4883], ["N", 0.8333, 0.1667, 0.4883], ["Ga", 0.0, 0.5, 0.4498], ["Ga", 0.1667, 0.8333, 0.4498], ["Ga", 0.0, 0.0, 0.4498], ["Ga", 0.1667, 0.3333, 0.4498], ["Ga", 0.3333, 0.6667, 0.4498], ["Ga", 0.3333, 0.1667, 0.4498], ["Ga", 0.5, 0.5, 0.4498], ["Ga", 0.6667, 0.8333, 0.4498], ["Ga", 0.5, 0.0, 0.4498], ["Ga", 0.6667, 0.3333, 0.4498], ["Ga", 0.8333, 0.6667, 0.4498], ["Ga", 0.8333, 0.1667, 0.4498], ["N", 0.1667, 0.6667, 0.4372], ["N", 0.3333, 1.0, 0.4372], ["N", 0.1667, 0.1667, 0.4372], ["N", 0.3333, 0.5, 0.4372], ["N", 0.5, 0.8333, 0.4372], ["N", 0.5, 0.3333, 0.4372], ["N", 0.6667, 0.6667, 0.4372], ["N", 0.8333, 1.0, 0.4372], ["N", 0.6667, 0.1667, 0.4372], ["N", 0.8333, 0.5, 0.4372], ["N", 0.0, 0.8333, 0.4372], ["N", 1.0, 0.3333, 0.4372], ["Ga", 0.1667, 0.6667, 0.3987], ["Ga", 0.3333, 1.0, 0.3987], ["Ga", 0.1667, 0.1667, 0.3987], ["Ga", 0.3333, 0.5, 0.3987], ["Ga", 0.5, 0.8333, 0.3987], ["Ga", 0.5, 0.3333, 0.3987], ["Ga", 0.6667, 0.6667, 0.3987], ["Ga", 0.8333, 1.0, 0.3987], ["Ga", 0.6667, 0.1667, 0.3987], ["Ga", 0.8333, 0.5, 0.3987], ["Ga", 0.0, 0.8333, 0.3987], ["Ga", 1.0, 0.3333, 0.3987], ["N", 0.0, 0.5, 0.3861], ["N", 0.1667, 0.8333, 0.3861], ["N", 0.0, 0.0, 0.3861], ["N", 0.1667, 0.3333, 0.3861], ["N", 0.3333, 0.6667, 0.3861], ["N", 0.3333, 0.1667, 0.3861], ["N", 0.5, 0.5, 0.3861], ["N", 0.6667, 0.8333, 0.3861], ["N", 0.5, 0.0, 0.3861], ["N", 0.6667, 0.3333, 0.3861], ["N", 0.8333, 0.6667, 0.3861], ["N", 0.8333, 0.1667, 0.3861], ["Ga", 0.0, 0.5, 0.3476], ["Ga", 0.1667, 0.8333, 0.3476], ["Ga", 0.0, 0.0, 0.3476], ["Ga", 0.1667, 0.3333, 0.3476], ["Ga", 0.3333, 0.6667, 0.3476], ["Ga", 0.3333, 0.1667, 0.3476], ["Ga", 0.5, 0.5, 0.3476], ["Ga", 0.6667, 0.8333, 0.3476], ["Ga", 0.5, 0.0, 0.3476], ["Ga", 0.6667, 0.3333, 0.3476], ["Ga", 0.8333, 0.6667, 0.3476], ["Ga", 0.8333, 0.1667, 0.3476], ["N", 0.1667, 0.6667, 0.335], ["N", 0.3333, 1.0, 0.335], ["N", 0.1667, 0.1667, 0.335], ["N", 0.3333, 0.5, 0.335], ["N", 0.5, 0.8333, 0.335], ["N", 0.5, 0.3333, 0.335], ["N", 0.6667, 0.6667, 0.335], ["N", 0.8333, 1.0, 0.335], ["N", 0.6667, 0.1667, 0.335], ["N", 0.8333, 0.5, 0.335], ["N", 0.0, 0.8333, 0.335], ["N", 1.0, 0.3333, 0.335], ["H", 0.3333, 1.0, 0.3149], ["H", 0.1667, 0.1667, 0.3149], ["H", 0.3333, 0.5, 0.3149], ["H", 0.5, 0.8333, 0.3149], ["H", 0.6667, 0.6667, 0.3149], ["H", 0.6667, 0.1667, 0.3149], ["H", 0.8333, 0.5, 0.3149], ["H", 0.0, 0.8333, 0.3149], ["H", 1.0, 0.3333, 0.3149], ["Ga", 0.9913, 0.4981, 0.9961], ["Ga", 0.1628, 0.847, 1.0], ["Ga", 0.0179, 0.9989, 0.0004], ["Ga", 0.168, 0.3333, 0.9986], ["Ga", 0.3283, 0.6704, 0.9978], ["Ga", 0.3078, 0.1401, 0.0016], ["Ga", 0.4911, 0.5035, 0.0007], ["Ga", 0.6664, 0.8344, 0.0069], ["Ga", 0.4949, 0.0033, 0.9977], ["Ga", 0.6583, 0.3358, 0.9996], ["Ga", 0.8263, 0.6683, 0.9973], ["Ga", 0.8341, 0.163, 0.9993], ["N", 0.1599, 0.671, 0.0102], ["N", 0.3348, 0.9954, 0.0154], ["N", 0.1627, 0.171, 0.0149], ["N", 0.3264, 0.5048, 0.0125], ["N", 0.4992, 0.836, 0.0119], ["N", 0.4838, 0.3259, 0.0107], ["N", 0.6625, 0.6647, 0.013], ["N", 0.8407, 0.9983, 0.0116], ["N", 0.6681, 0.17, 0.0114], ["N", 0.8261, 0.5019, 0.0112], ["N", 0.9875, 0.8232, 0.0139], ["N", 0.9989, 0.3336, 0.011], ["Ga", 0.1649, 0.6673, 0.0495], ["Ga", 0.3338, 0.9992, 0.0523], ["Ga", 0.1665, 0.1682, 0.0521], ["Ga", 0.3313, 0.5005, 0.0507], ["Ga", 0.497, 0.8336, 0.0511], ["Ga", 0.4972, 0.3314, 0.0503], ["Ga", 0.6673, 0.6648, 0.0517], ["Ga", 0.837, 0.0022, 0.0513], ["Ga", 0.6665, 0.1671, 0.0501], ["Ga", 0.8335, 0.501, 0.0499], ["Ga", 0.9983, 0.8313, 0.0514], ["Ga", 0.0007, 0.3343, 0.0498], ["N", 0.0, 0.5, 0.0637], ["N", 0.1667, 0.8333, 0.0637], ["N", 0.0, 0.0, 0.0637], ["N", 0.1667, 0.3333, 0.0637], ["N", 0.3333, 0.6667, 0.0637], ["N", 0.3333, 0.1667, 0.0637], ["N", 0.5, 0.5, 0.0637], ["N", 0.6667, 0.8333, 0.0637], ["N", 0.5, 0.0, 0.0637], ["N", 0.6667, 0.3333, 0.0637], ["N", 0.8333, 0.6667, 0.0637], ["N", 0.8333, 0.1667, 0.0637], ["Ga", 0.0, 0.5, 0.1022], ["Ga", 0.1667, 0.8333, 0.1022], ["Ga", 0.0, 0.0, 0.1022], ["Ga", 0.1667, 0.3333, 0.1022], ["Ga", 0.3333, 0.6667, 0.1022], ["Ga", 0.3333, 0.1667, 0.1022], ["Ga", 0.5, 0.5, 0.1022], ["Ga", 0.6667, 0.8333, 0.1022], ["Ga", 0.5, 0.0, 0.1022], ["Ga", 0.6667, 0.3333, 0.1022], ["Ga", 0.8333, 0.6667, 0.1022], ["Ga", 0.8333, 0.1667, 0.1022], ["N", 0.1667, 0.6667, 0.1148], ["N", 0.3333, 1.0, 0.1148], ["N", 0.1667, 0.1667, 0.1148], ["N", 0.3333, 0.5, 0.1148], ["N", 0.5, 0.8333, 0.1148], ["N", 0.5, 0.3333, 0.1148], ["N", 0.6667, 0.6667, 0.1148], ["N", 0.8333, 1.0, 0.1148], ["N", 0.6667, 0.1667, 0.1148], ["N", 0.8333, 0.5, 0.1148], ["N", 0.0, 0.8333, 0.1148], ["N", 1.0, 0.3333, 0.1148], ["Ga", 0.1667, 0.6667, 0.1533], ["Ga", 0.3333, 1.0, 0.1533], ["Ga", 0.1667, 0.1667, 0.1533], ["Ga", 0.3333, 0.5, 0.1533], ["Ga", 0.5, 0.8333, 0.1533], ["Ga", 0.5, 0.3333, 0.1533], ["Ga", 0.6667, 0.6667, 0.1533], ["Ga", 0.8333, 1.0, 0.1533], ["Ga", 0.6667, 0.1667, 0.1533], ["Ga", 0.8333, 0.5, 0.1533], ["Ga", 0.0, 0.8333, 0.1533], ["Ga", 1.0, 0.3333, 0.1533], ["N", 0.0, 0.5, 0.1659], ["N", 0.1667, 0.8333, 0.1659], ["N", 0.0, 0.0, 0.1659], ["N", 0.1667, 0.3333, 0.1659], ["N", 0.3333, 0.6667, 0.1659], ["N", 0.3333, 0.1667, 0.1659], ["N", 0.5, 0.5, 0.1659], ["N", 0.6667, 0.8333, 0.1659], ["N", 0.5, 0.0, 0.1659], ["N", 0.6667, 0.3333, 0.1659], ["N", 0.8333, 0.6667, 0.1659], ["N", 0.8333, 0.1667, 0.1659], ["Ga", 0.0, 0.5, 0.2044], ["Ga", 0.1667, 0.8333, 0.2044], ["Ga", 0.0, 0.0, 0.2044], ["Ga", 0.1667, 0.3333, 0.2044], ["Ga", 0.3333, 0.6667, 0.2044], ["Ga", 0.3333, 0.1667, 0.2044], ["Ga", 0.5, 0.5, 0.2044], ["Ga", 0.6667, 0.8333, 0.2044], ["Ga", 0.5, 0.0, 0.2044], ["Ga", 0.6667, 0.3333, 0.2044], ["Ga", 0.8333, 0.6667, 0.2044], ["Ga", 0.8333, 0.1667, 0.2044], ["N", 0.1667, 0.6667, 0.217], ["N", 0.3333, 1.0, 0.217], ["N", 0.1667, 0.1667, 0.217], ["N", 0.3333, 0.5, 0.217], ["N", 0.5, 0.8333, 0.217], ["N", 0.5, 0.3333, 0.217], ["N", 0.6667, 0.6667, 0.217], ["N", 0.8333, 1.0, 0.217], ["N", 0.6667, 0.1667, 0.217], ["N", 0.8333, 0.5, 0.217], ["N", 0.0, 0.8333, 0.217], ["N", 1.0, 0.3333, 0.217], ["H", 0.3333, 1.0, 0.237], ["H", 0.1667, 0.1667, 0.237], ["H", 0.3333, 0.5, 0.237], ["H", 0.5, 0.8333, 0.237], ["H", 0.6667, 0.6667, 0.237], ["H", 0.6667, 0.1667, 0.237], ["H", 0.8333, 0.5, 0.237], ["H", 0.0, 0.8333, 0.237], ["H", 1.0, 0.3333, 0.237], ["O", 0.0285, 0.073, 0.6815], ["N", 0.1638, 0.9943, 0.9747], ["N", 0.322, 0.306, 0.7866], ["N", 0.3358, 0.3318, 0.5771], ["Mg", 0.7635, 0.0265, 0.9286], ["O", 0.6985, 0.4511, 0.8413], ["La", 0.2049, 0.6906, 0.7681], ["La", 0.8311, 0.7139, 0.7646], ["O", 0.944, 0.0774, 0.9111], ["O", 0.8695, 0.7296, 0.8973], ["O", 0.4803, 0.2259, 0.875], ["O", 0.6675, 0.8373, 0.5901], ["O", 0.2537, 0.1019, 0.9211], ["O", 0.0425, 0.428, 0.7815], ["La", 0.9121, 0.2141, 0.6747], ["O", 0.9302, 0.2237, 0.8277], ["La", 0.4393, 0.7454, 0.6101], ["La", 0.9996, 0.9988, 0.7246], ["N", 0.4261, 0.4838, 0.6933], ["O", 0.6165, 0.5541, 0.7438], ["O", 0.4953, 0.5251, 0.9652], ["O", 0.404, 0.5321, 0.6261], ["O", 0.3816, 0.7372, 0.656], ["La", 0.8111, 0.4963, 0.9316], ["Mg", 0.3077, 0.9719, 0.9395], ["O", 0.7765, 0.8911, 0.8559], ["O", 0.4074, 0.9288, 0.9098], ["La", 0.1818, 0.3657, 0.8109], ["La", 0.237, 0.057, 0.7782], ["Mg", 0.2676, 0.825, 0.6645], ["Mg", 0.7152, 0.7697, 0.8889], ["N", 0.9193, 0.2531, 0.7205], ["O", 0.0861, 0.8501, 0.7517], ["La", 0.8947, 0.5349, 0.63], ["O", 0.4558, 0.016, 0.6559], ["O", 0.4866, 0.1568, 0.7989], ["La", 0.3704, 0.4028, 0.7411], ["N", 0.7635, 0.2392, 0.9165], ["O", 0.6664, 0.3416, 0.5905], ["La", 0.2814, 0.2483, 0.6788], ["Mg", 0.0695, 0.4212, 0.7405], ["O", 0.1867, 0.309, 0.9629], ["N", 0.0278, 0.6451, 0.8346], ["N", 0.0428, 0.0216, 0.6093], ["N", 0.6164, 0.8176, 0.9191], ["O", 0.5845, 0.2834, 0.7016], ["O", 0.4203, 0.8691, 0.7531], ["O", 0.8143, 0.6982, 0.9602], ["La", 0.7739, 0.3644, 0.7365], ["O", 0.7737, 0.4663, 0.7803], ["O", 0.5768, 0.6065, 0.866], ["O", 0.1532, 0.3512, 0.6565], ["N", 0.9036, 0.1934, 0.5918], ["Mg", 0.5764, 0.2296, 0.6636], ["N", 0.2266, 0.9513, 0.8583], ["La", 0.015, 0.3157, 0.9356], ["Mg", 0.0555, 0.744, 0.7173], ["Mg", 0.022, 0.8307, 0.6029], ["La", 0.2428, 0.1435, 0.8768], ["N", 0.4824, 0.017, 0.9615], ["O", 0.8661, 0.6569, 0.5904], ["Mg", 0.3417, 0.5425, 0.6624], ["La", 0.561, 0.3995, 0.8008], ["Mg", 0.8396, 0.9882, 0.6076], ["O", 0.6007, 0.953, 0.8104], ["O", 0.2402, 0.3493, 0.8589], ["La", 0.9228, 0.8506, 0.6603], ["Mg", 0.6265, 0.6527, 0.9405], ["Mg", 0.5322, 0.016, 0.7801], ["N", 0.783, 0.3125, 0.6499], ["O", 0.19, 0.8565, 0.5874], ["N", 0.9761, 0.4841, 0.9593], ["N", 0.7828, 0.9155, 0.7547], ["O", 0.2776, 0.5511, 0.7438], ["N", 0.0243, 0.9487, 0.8039], ["O", 0.5688, 0.4715, 0.9155], ["O", 0.3137, 0.608, 0.8081], ["O", 0.2809, 0.8656, 0.8053], ["O", 0.7394, 0.9921, 0.6421], ["La", 0.5546, 0.4576, 0.6175], ["O", 0.6432, 0.3429, 0.9628], ["La", 0.8525, 0.1183, 0.8685], ["Mg", 0.2361, 0.6976, 0.8296], ["N", 0.8893, 0.7706, 0.7043], ["La", 0.446, 0.0256, 0.7164], ["La", 0.0021, 0.9054, 0.9331], ["O", 0.2368, 0.8506, 0.7003], ["La", 0.7004, 0.1644, 0.613], ["N", 0.4206, 0.2538, 0.6421], ["La", 0.8353, 0.6945, 0.8441], ["La", 0.1711, 0.758, 0.8852], ["La", 0.5386, 0.7594, 0.7315], ["La", 0.8902, 0.4208, 0.8144], ["O", 0.6992, 0.6823, 0.8064], ["Mg", 0.5858, 0.4324, 0.875], ["N", 0.7565, 0.6029, 0.6489], ["O", 0.0083, 0.5654, 0.735], ["La", 0.3429, 0.5371, 0.886], ["O", 0.1607, 0.5385, 0.9105], ["Mg", 0.1581, 0.637, 0.944], ["Mg", 0.5713, 0.1418, 0.8973], ["N", 0.363, 0.7301, 0.8627], ["Mg", 0.755, 0.0702, 0.7343], ["Mg", 0.6702, 0.1838, 0.9533], ["Mg", 0.568, 0.9182, 0.6658], ["La", 0.32, 0.0375, 0.618], ["La", 0.4573, 0.0368, 0.8383], ["O", 0.3298, 0.6926, 0.9622], ["Mg", 0.1229, 0.8613, 0.8245], ["La", 0.5369, 0.735, 0.8276], ["O", 0.2672, 0.5949, 0.584], ["N", 0.6064, 0.947, 0.705], ["La", 0.151, 0.287, 0.6117], ["O", 0.1289, 0.7885, 0.9303], ["O", 0.1052, 0.8069, 0.6414], ["O", 0.8179, 0.1306, 0.9632], ["O", 0.486, 0.9952, 0.5912], ["Mg", 0.4699, 0.8487, 0.9421], ["La", 0.6606, 0.5368, 0.693], ["Mg", 0.5123, 0.8697, 0.8882], ["La", 0.4071, 0.3105, 0.9468], ["O", 0.2514, 0.1617, 0.7291], ["O", 0.6458, 0.1447, 0.752], ["O", 0.6213, 0.0469, 0.8698], ["La", 0.8441, 0.9989, 0.7997]]}, "definitions": "The barrier for holes is the channel's valence edge less the insulator's, and that for electrons is the insulator's conduction edge less the channel's. By our own rule, the glass's valence edge passes over one filled level for every 20 anions, which in oxides usually puts it 0.2 to 0.7 eV under the highest, and with nitrogen can put it further. Its conduction edge passes over up to as many empty levels that are spread over fewer than ten atoms.", "run_times": ["r²SCAN and HSE06 on the channel's crystal (4 atoms): 11 s on 16 vCPUs (Intel Xeon).", "melt, quench and vibrations of the glass with PET-MAD, 6 runs (100 atoms): 1,719 to 1,904 s each on 4 vCPUs (AMD EPYC).", "r²SCAN relaxation of the glass in the DFT code, 6 runs (100 atoms): 181 to 784 s each on 16 vCPUs (AMD EPYC, Intel Xeon).", "levels of the glass in the DFT code, once with HSE06 and twice with dielectric-dependent PBE0, 6 runs (100 atoms): 412 to 674 s each on 16 vCPUs (AMD EPYC, Intel Xeon).", "melt and quench of the insulator on the channel with PET-MAD, 10 runs (293 atoms): 895 to 1,845 s each on 16 vCPUs (AMD EPYC, Intel Xeon).", "r²SCAN relaxation of the stack in the DFT code, 10 runs (383 atoms): 543 to 1,106 s each on 16 vCPUs (AMD EPYC, Intel Xeon)."]}